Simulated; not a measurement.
{"formula": "K7SrY2B15O30", "space_group": "R32", "property": "band gap under pressure", "method": {"name": "r²SCAN, from cells of slightly less and more volume with the shape and atoms relaxed, at 0 K", "program": "dft", "known_error": "In our tests of r²SCAN on nine mostly stiff crystals without moments, the gap's dE/d ln V was on average 1.0 eV from the measured one and its dE/dP 7 meV per GPa, though a soft crystal's error per GPa can be many times that."}, "notes": ["The remaining notes are on the crystal's structure and ground state.", "The gap in r²SCAN is typically 20 to 30% too narrow, by our tests."], "values": {"gap_slope_with_pressure_meV_per_GPa": 64.7, "gap_slope_with_log_volume_eV": -2.99, "least_direct_gap_slope_with_log_volume_eV": -2.4, "hydrostatic_bulk_modulus_GPa": 46.2}, "structure": {"cell": {"a": 13.114, "c": 15.404}, "sites": [["K", "3a", 0, 0, 0], ["K", "9d", 0.4875, 0, 0], ["K", "9e", 0.4641, 0, 0.5], ["Sr", "3b", 0, 0, 0.5], ["Y", "6c", 0, 0, 0.2735], ["B", "9d", 0.7473, 0, 0], ["B", "18f", 0.0799, 0.548, 0.2821], ["B", "18f", 0.0987, 0.871, 0.1326], ["O", "18f", 0.0035, 0.8148, 0.0776], ["O", "18f", 0.0062, 0.476, 0.2155], ["O", "18f", 0.0369, 0.5985, 0.3391], ["O", "18f", 0.0429, 0.1442, 0.6223], ["O", "18f", 0.0609, 0.1639, 0.1983]], "relaxed_in": "r²SCAN", "starting_structure": "a measured one from the Crystallography Open Database"}, "ground_state": {"method": "r²SCAN", "program": "dft", "energy_above_hull_meV_per_atom": 1, "band_gap_eV": 5.06, "magnetic_order": "none"}, "notes_on_the_results": {"notes": ["With 2% less and more volume (steps of 0.02 in ln V), and the shape and atoms relaxed, the pressure changes by +0.97 and −0.88 GPa, which is a bulk modulus of 46.2 GPa. Each 1% of volume changes a by 0.40% and c by 0.20%.", "The r²SCAN gap changes by +65 meV when squeezed and by −54 meV when stretched, so dE/d ln V is −2.99 eV and dE/dP is 64.7 meV per GPa.", "The least direct gap changes by +52 meV when squeezed and by −43 meV when stretched, so its dE/d ln V is −2.40 eV and its dE/dP is 51.9 meV per GPa."]}, "run_times": {"this_property": ["r²SCAN relaxation in a fixed cell, 7 runs (55 atoms, 54 k-points): from 54 s (3 steps) to 96 s (7 steps) on 16 vCPUs, summing to 8.3 min.", "r²SCAN single point with band energies, 3 runs (55 atoms, 3×3×3 k-mesh, bands at 9 k-points): 19 to 22 s each on 16 vCPUs (AMD EPYC), summing to 61 s.", "Together these used 2.5 vCPU-hours."]}}